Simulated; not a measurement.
{"material": "amorphous SiO₂/largely crystalline HfO₂ with an oxide layer of 75% Nb and 25% Ac", "family": "dipole layers between amorphous silica and largely crystalline hafnia", "design": {"dopant": "Ac", "codopant": "Nb", "share": 75}, "added_cations_1e14_per_cm2": {"Ac": 1.81, "Nb": 5.44}, "method": "Learned potentials made this structure. NEP89 quenched the two films, and PET-MAD relaxed them, and then, with every mass set to 25 u, melted the middle of the stack at 5000 K, held it at 3200 K for 4.5 ps, cooled it to 1400 K in 9 ps and then to 100 K, and relaxed it. r²SCAN at 500 eV (PAW, Γ point, dipole correction) then relaxed it for up to 12 steps, towards 0.12 eV/Å. Atoms tagged 0 stayed where the potentials put them, and those tagged 2 moved as one body. The undoped stacks' and crystalline oxides' values were calculated beforehand in the DFT code, with the same PAW files. A threshold shift is the vacuum step of a blank, which is the same stack with a layer of HfO₂, less this stack's.", "check_against_measurements": "This method missed its check: for six elements, differences between mean shifts were 0.32 V off, where 0.25 was allowed and predicting no change gives 0.44. That supports a large change's direction, and not its size. The other quantities are unchecked. No measured shift was compared for Ac. No measured shift was compared for Nb.", "limits": "There is no silicon channel, gate metal or fixed charge, and the layer was put at the interface by hand. The potentials have no explicit long-range electrostatics. PET-MAD's energies favour large dipoles more than r²SCAN's do, so it probably exaggerates differences between layers. The slab's free faces can set its gap. The melt's height is fixed by an assumed volume for each oxide, which the added thickness mostly repeats.", "note": "This is one small glass. Its step scatters from glass to glass by 0.6 to 1.2 V, depending on the layer, so only the mean of many is a prediction. A state's shares are as the DFT code divides it among the atoms, and another division would give other shares.", "zero_of_the_shifts": "The blank only adds HfO₂ to HfO₂, which should shift nothing, yet its vacuum step lies 0.26 ± 0.05 V from that of the stack with no layer, for an unknown cause. So the zero of these shifts is unsure by about that much, and those from the blank were mostly more negative than the measured ones. This layer's mean shift is negative from the blank and positive from the stack with no layer, so the calculation doesn't show which way it moves a threshold.", "threshold_shift_of_all_cells_V": {"mean": -0.181, "standard_error": 0.074, "cells": 128, "mean_from_the_stack_with_no_layer": 0.084}, "r2SCAN": {"vacuum_step_hafnia_less_silica_eV": -1.112, "slab_gap_eV": 3.553, "highest_filled_state_shares": {"Si": 0.04, "O": 0.93, "Hf": 0.0, "Nb": 0.01, "Ac": 0.02}, "lowest_empty_state_shares": {"Si": 0.01, "O": 0.32, "Hf": 0.02, "Nb": 0.64, "Ac": 0.0}, "threshold_shift_V": -0.292, "largest_force_left_eV_per_angstrom": 0.099, "dopants": {"Ac": {"effective_coordination_number": 5.99, "oxygen_bond_angstrom": 2.5, "share_of_its_oxygens_on_Si": 0.25, "share_of_its_oxygens_on_Hf": 0.33}, "Nb": {"effective_coordination_number": 4.67, "oxygen_bond_angstrom": 1.924, "share_of_its_oxygens_on_Si": 0.12, "share_of_its_oxygens_on_Hf": 0.64}}, "Si_O_Si_bridges": 45, "oxygens_on_one_Si": 6, "O_O_bonds": 0}, "structure_from_the_learned_potentials": {"cell_angstrom": [10.5, 10.5, 30.0], "elements": "Si O Si O O Si Si O Si O O O O Si O Si O O O O Si O Si O O Si Si Si O O O O Si O O Si O O O Si O O O Si O Si O O O O O O O Si Si O O O O O O O Si Si Si O Si O O Si O O O Hf O O O Hf Hf O Hf O O O O O O O O O O Hf O O O Hf O O O Hf O O O O O Hf O O O Hf O Hf O Hf Hf O Hf O O O O O Hf Hf O Hf Hf O O O Hf O Hf Hf O O Hf O O O Hf O Hf Hf O Nb O O O Nb Nb O Nb O Ac O O O O Nb O Ac O O O Nb O O O O", "tags": "00001100011011111111101000011110101011010100110101001100111000000000110012211121221212212221111111212211222122122122121112221111221221122122211111111111111111111111111111", "positions_angstrom": [[4.75, 7.036, 8.733], [2.42, 5.132, 5.987], [0.911, 1.338, 6.252], [9.968, 1.146, 5.483], [5.15, 3.276, 11.83], [7.3, 5.645, 9.368], [4.015, 5.354, 6.365], [6.361, 6.863, 8.943], [9.177, 10.267, 5.916], [10.134, 8.219, 9.71], [5.193, 0.688, 12.098], [8.077, 5.046, 8.086], [1.198, 4.873, 13.186], [4.879, 9.963, 11.107], [8.365, 6.237, 10.399], [9.928, 9.539, 10.707], [3.474, 4.606, 10.27], [7.258, 2.011, 12.808], [4.827, 0.126, 9.598], [2.068, 8.765, 9.597], [2.047, 4.828, 9.454], [4.184, 5.686, 7.974], [2.816, 8.105, 10.856], [8.884, 2.545, 8.198], [4.571, 6.675, 5.577], [6.017, 2.934, 6.34], [1.333, 4.062, 6.581], [6.112, 1.961, 11.664], [10.042, 8.145, 17.196], [10.015, 6.604, 12.244], [5.849, 8.655, 11.354], [9.097, 10.41, 7.556], [0.886, 5.819, 11.926], [2.568, 8.235, 5.596], [3.447, 9.354, 11.664], [8.727, 3.839, 7.225], [6.982, 10.251, 14.315], [6.65, 1.703, 10.109], [7.56, 3.459, 6.135], [5.858, 7.427, 12.463], [10.188, 4.301, 6.587], [6.222, 4.652, 10.061], [1.618, 2.688, 5.746], [0.97, 7.788, 8.949], [1.636, 6.323, 8.941], [7.919, 1.078, 13.993], [4.386, 8.223, 7.673], [9.363, 0.626, 13.577], [6.209, 0.022, 7.592], [9.657, 0.479, 9.926], [0.701, 8.116, 7.414], [10.209, 9.089, 5.396], [0.932, 4.76, 10.672], [4.932, 4.687, 11.059], [6.171, 10.5, 5.962], [0.667, 1.459, 7.852], [8.657, 8.846, 11.481], [5.059, 5.996, 12.087], [4.018, 7.28, 10.124], [5.818, 1.536, 5.501], [7.659, 10.104, 5.386], [1.819, 3.884, 8.102], [4.148, 8.184, 6.05], [5.887, 1.155, 8.702], [1.2, 8.951, 6.11], [4.926, 4.071, 5.947], [9.696, 1.158, 8.442], [5.078, 9.391, 5.461], [2.031, 7.023, 11.8], [8.63, 7.22, 11.663], [1.77, 10.483, 6.122], [5.759, 2.565, 7.911], [3.944, 5.268, 20.109], [4.23, 2.55, 24.19], [0.23, 9.553, 22.601], [8.225, 2.463, 18.011], [3.368, 2.905, 19.457], [5.834, 9.403, 20.42], [6.896, 7.8, 23.087], [7.969, 1.971, 15.421], [4.233, 6.048, 24.189], [3.087, 0.8, 24.611], [6.72, 4.288, 20.994], [5.529, 7.798, 24.559], [0.067, 4.148, 16.713], [0.232, 6.052, 22.601], [5.48, 9.552, 22.603], [3.286, 5.716, 17.596], [0.277, 4.299, 24.556], [8.006, 2.55, 22.798], [8.008, 6.05, 22.796], [6.554, 2.32, 16.89], [4.551, 7.85, 19.817], [9.283, 4.061, 20.126], [8.413, 5.635, 15.988], [10.251, 5.686, 20.594], [1.647, 0.888, 20.922], [0.506, 2.189, 18.409], [8.336, 4.3, 24.609], [4.384, 4.162, 18.21], [5.478, 2.551, 22.602], [3.088, 7.801, 24.611], [0.599, 2.501, 14.958], [10.449, 0.315, 16.338], [0.227, 2.549, 22.598], [9.482, 2.549, 24.186], [3.086, 4.3, 24.614], [0.711, 6.091, 18.887], [5.528, 4.299, 24.559], [9.485, 9.549, 24.189], [6.512, 0.918, 20.923], [9.481, 6.049, 24.186], [0.28, 0.801, 24.558], [9.939, 2.223, 16.797], [1.645, 4.3, 23.085], [2.758, 9.551, 22.799], [2.745, 6.715, 19.312], [5.481, 6.049, 22.602], [9.249, 1.467, 20.506], [0.15, 9.666, 19.085], [1.247, 4.345, 20.979], [8.339, 0.802, 24.614], [4.232, 9.55, 24.188], [6.895, 0.8, 23.088], [1.895, 7.94, 20.811], [2.095, 9.733, 19.868], [5.716, 6.074, 20.519], [4.106, 0.072, 20.106], [2.756, 2.551, 22.8], [2.759, 6.049, 22.799], [0.44, 2.461, 20.344], [5.528, 0.802, 24.56], [1.645, 0.799, 23.084], [10.081, 6.052, 17.087], [9.468, 7.63, 20.574], [8.007, 9.55, 22.805], [1.647, 7.8, 23.085], [6.029, 5.539, 18.622], [8.338, 7.797, 24.613], [0.279, 7.801, 24.557], [6.894, 4.3, 23.085], [2.96, 4.351, 15.275], [4.621, 1.974, 20.578], [7.788, 2.65, 20.074], [6.107, 4.255, 16.633], [6.928, 6.122, 16.967], [5.242, 8.05, 13.834], [6.778, 7.729, 21.039], [5.545, 6.834, 15.984], [9.067, 8.496, 19.038], [6.094, 9.034, 15.477], [0.646, 9.748, 11.696], [3.832, 0.616, 16.546], [2.4, 0.216, 17.772], [3.273, 6.945, 15.326], [7.401, 6.992, 12.704], [7.353, 8.313, 16.555], [8.427, 6.654, 18.372], [1.637, 8.937, 15.333], [1.22, 4.296, 14.997], [4.37, 2.41, 16.984], [1.101, 0.329, 13.662], [0.906, 6.213, 15.586], [5.873, 0.396, 16.572], [7.485, 9.453, 19.19], [0.973, 9.4, 16.976], [4.281, 9.148, 16.159], [5.888, 2.587, 19.052], [3.177, 0.929, 14.945], [2.262, 8.319, 18.154]]}, "structure_after_r2SCAN": {"cell_angstrom": [10.5, 10.5, 30.0], "elements": "Si O Si O O Si Si O Si O O O O Si O Si O O O O Si O Si O O Si Si Si O O O O Si O O Si O O O Si O O O Si O Si O O O O O O O Si Si O O O O O O O Si Si Si O Si O O Si O O O Hf O O O Hf Hf O Hf O O O O O O O O O O Hf O O O Hf O O O Hf O O O O O Hf O O O Hf O Hf O Hf Hf O Hf O O O O O Hf Hf O Hf Hf O O O Hf O Hf Hf O O Hf O O O Hf O Hf Hf O Nb O O O Nb Nb O Nb O Ac O O O O Nb O Ac O O O Nb O O O O", "tags": "00001100011011111111101000011110101011010100110101001100111000000000110012211121221212212221111111212211222122122122121112221111221221122122211111111111111111111111111111", "positions_angstrom": [[4.75, 7.036, 8.733], [2.42, 5.132, 5.987], [0.911, 1.338, 6.252], [9.968, 1.146, 5.483], [5.219, 3.252, 11.823], [7.314, 5.655, 9.367], [4.015, 5.354, 6.365], [6.361, 6.863, 8.943], [9.177, 10.267, 5.916], [10.137, 8.212, 9.703], [5.268, 0.659, 12.079], [8.077, 5.046, 8.086], [1.394, 4.872, 13.124], [4.925, 9.956, 11.074], [8.392, 6.248, 10.382], [9.972, 9.537, 10.714], [3.501, 4.584, 10.27], [7.356, 1.953, 12.764], [4.814, 0.161, 9.586], [2.099, 8.777, 9.522], [2.07, 4.829, 9.448], [4.184, 5.686, 7.974], [2.807, 8.143, 10.817], [8.884, 2.545, 8.198], [4.571, 6.675, 5.577], [6.017, 2.934, 6.34], [1.333, 4.062, 6.581], [6.186, 1.934, 11.652], [10.333, 8.066, 17.074], [10.048, 6.534, 12.257], [5.9, 8.643, 11.258], [9.097, 10.41, 7.556], [0.939, 5.802, 11.902], [2.568, 8.235, 5.596], [3.486, 9.366, 11.63], [8.727, 3.839, 7.225], [7.307, 10.135, 14.225], [6.691, 1.68, 10.085], [7.56, 3.459, 6.135], [5.91, 7.439, 12.398], [10.188, 4.301, 6.587], [6.248, 4.644, 10.048], [1.618, 2.688, 5.746], [0.97, 7.788, 8.949], [1.638, 6.319, 8.931], [8.151, 1.022, 13.87], [4.386, 8.223, 7.673], [9.583, 0.668, 13.347], [6.209, 0.022, 7.592], [9.671, 0.468, 9.921], [0.701, 8.116, 7.414], [10.209, 9.089, 5.396], [0.947, 4.74, 10.649], [4.967, 4.665, 11.055], [6.171, 10.5, 5.962], [0.667, 1.459, 7.852], [8.734, 8.828, 11.524], [5.101, 5.999, 12.054], [4.011, 7.287, 10.112], [5.818, 1.536, 5.501], [7.659, 10.104, 5.386], [1.819, 3.884, 8.102], [4.148, 8.184, 6.05], [5.887, 1.155, 8.702], [1.2, 8.951, 6.11], [4.926, 4.071, 5.947], [9.696, 1.158, 8.442], [5.078, 9.391, 5.461], [2.03, 7.035, 11.724], [8.688, 7.199, 11.664], [1.77, 10.483, 6.122], [5.759, 2.565, 7.911], [4.282, 5.192, 19.979], [4.544, 2.502, 24.057], [0.544, 9.506, 22.469], [8.53, 2.349, 17.901], [3.669, 2.838, 19.324], [6.146, 9.35, 20.283], [7.21, 7.752, 22.954], [8.246, 1.894, 15.302], [4.547, 6.001, 24.056], [3.401, 0.753, 24.479], [7.062, 4.255, 20.864], [5.843, 7.751, 24.427], [0.361, 4.057, 16.648], [0.546, 6.004, 22.468], [5.794, 9.505, 22.47], [3.641, 5.66, 17.483], [0.591, 4.252, 24.424], [8.32, 2.502, 22.665], [8.322, 6.003, 22.664], [6.861, 2.239, 16.775], [4.875, 7.786, 19.674], [9.606, 4.001, 19.98], [8.741, 5.55, 15.877], [10.573, 5.623, 20.464], [1.966, 0.838, 20.794], [0.815, 2.08, 18.282], [8.65, 4.253, 24.476], [4.718, 4.089, 18.072], [5.792, 2.504, 22.47], [3.402, 7.753, 24.478], [0.843, 2.437, 14.852], [10.74, 0.227, 16.201], [0.541, 2.501, 22.466], [9.796, 2.501, 24.053], [3.4, 4.253, 24.481], [1.048, 6.013, 18.773], [5.842, 4.252, 24.426], [9.799, 9.502, 24.057], [6.822, 0.868, 20.798], [9.795, 6.001, 24.054], [0.594, 0.754, 24.426], [10.235, 2.131, 16.685], [1.959, 4.253, 22.953], [3.072, 9.504, 22.666], [3.092, 6.663, 19.193], [5.795, 6.002, 22.469], [9.573, 1.416, 20.39], [0.448, 9.597, 18.946], [1.568, 4.299, 20.854], [8.653, 0.754, 24.481], [4.546, 9.503, 24.055], [7.209, 0.753, 22.955], [2.223, 7.892, 20.68], [2.378, 9.691, 19.724], [6.042, 6.016, 20.377], [4.418, 0.011, 19.947], [3.07, 2.504, 22.668], [3.073, 6.002, 22.667], [0.755, 2.411, 20.205], [5.842, 0.754, 24.428], [1.959, 0.752, 22.952], [10.397, 5.966, 17.006], [9.787, 7.57, 20.432], [8.321, 9.503, 22.673], [1.961, 7.753, 22.952], [6.34, 5.541, 18.467], [8.652, 7.75, 24.48], [0.593, 7.754, 24.425], [7.208, 4.253, 22.952], [3.213, 4.257, 15.165], [4.911, 1.911, 20.44], [8.105, 2.583, 19.952], [6.43, 4.174, 16.542], [7.257, 6.078, 16.816], [5.32, 8.124, 13.741], [7.088, 7.683, 20.912], [5.954, 6.772, 15.7], [9.356, 8.427, 18.901], [6.388, 8.955, 15.41], [0.769, 9.678, 11.602], [4.143, 0.519, 16.462], [2.687, 0.131, 17.674], [3.571, 6.88, 15.256], [7.44, 6.981, 12.68], [7.631, 8.251, 16.553], [8.744, 6.565, 18.268], [1.94, 8.853, 15.215], [1.473, 4.23, 14.915], [4.699, 2.32, 16.869], [1.338, 0.28, 13.572], [1.186, 6.137, 15.5], [6.188, 0.313, 16.456], [7.797, 9.422, 19.076], [1.269, 9.312, 16.851], [4.616, 9.048, 16.183], [6.191, 2.554, 18.954], [3.492, 0.81, 14.863], [2.554, 8.224, 18.01]]}, "run_times": ["melt and quench of 2 cells with the learned potential PET-MAD, 64 runs (170 atoms): 3,037 to 6,193 s each on 4 vCPUs (AMD EPYC, Intel Xeon).", "r²SCAN relaxation, 128 runs (170 atoms): 350 to 2,711 s each on 16 vCPUs (AMD EPYC, Intel Xeon).", "HSE06 single point, 4 runs (170 atoms): 1,071 to 3,193 s each on 16 vCPUs (AMD EPYC, Intel Xeon)."]}